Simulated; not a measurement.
{"formula": "Se2Cl2", "space_group": "P2_1/c", "property": "electric field gradients and quadrupole couplings", "method": {"name": "r²SCAN+rVV10", "program": "dft", "known_error": "In our tests on 74 crystals, 83 quadrupole couplings of various elements lay typically 10% from the measured ones, and within 25% four times in five, though small ones can be far off."}, "notes": ["The gradients are for atoms at rest. Vzz is the tensor's principal value of largest size. A coupling is the size of eQVzz/h, for the isotope's tabulated quadrupole moment Q (Stone, IAEA, INDC(NDS)-0833, 2021). A site's number counts its element's sites in the structure's order.", "The remaining notes are on the crystal's structure and ground state.", "In a crystal of molecules, the gap in r²SCAN+rVV10 was typically 35 to 45% narrower than by G₀W₀ in our tests."], "structure": {"cell": {"a": 7.07, "b": 13.672, "c": 4.781, "beta": 95.64}, "sites": [["Se", "4e", 0.0996, 0.1418, 0.4204], ["Se", "4e", 0.2963, 0.0477, 0.6937], ["Cl", "4e", 0.169, 0.6461, 0.8629], ["Cl", "4e", 0.4474, 0.1498, 0.0121]], "relaxed_in": "r²SCAN+rVV10", "starting_structure": "a measured one from the Crystallography Open Database"}, "values": {"sites": {"Se1": {"Vzz_1e21_V_per_m2": -68.7, "asymmetry": 0.67}, "Se2": {"Vzz_1e21_V_per_m2": -71.3, "asymmetry": 0.62}, "Cl1": {"Vzz_1e21_V_per_m2": 31.0, "asymmetry": 0.06, "Vzz_axis": "towards a neighbouring Se", "isotope": "35Cl", "quadrupole_coupling_size_MHz": 61.1, "highest_NQR_line_MHz": 30.6}, "Cl2": {"Vzz_1e21_V_per_m2": 29.9, "asymmetry": 0.07, "Vzz_axis": "towards a neighbouring Se", "isotope": "35Cl", "quadrupole_coupling_size_MHz": 59.0, "highest_NQR_line_MHz": 29.5}}}, "ground_state": {"method": "r²SCAN+rVV10", "program": "dft", "energy_above_hull_meV_per_atom": 41, "magnetic_order": "none"}, "notes_on_the_results": {"notes": ["By Löwdin's projections, Cl1's p orbital along the axis of Vzz holds 1.38 electrons, and the two across it 1.94 each on average; Cl2's p orbital along the axis of Vzz holds 1.39 electrons, and the two across it 1.94 each on average. These counts move charge from anions to cations, so they compare only between sites with like neighbours, and to about 0.03 electron. In our tests such counts followed large changes of a gradient, but not always those of about 10%."]}, "run_times": {"this_property": ["r²SCAN+rVV10 single point with electric field gradients (16 atoms, 96 k-points): 15 s on 16 vCPUs (AMD EPYC).", "r²SCAN+rVV10 single point (16 atoms, 96 k-points): 21 s on 16 vCPUs (AMD EPYC).", "Together these used 9.6 vCPU-minutes."]}}